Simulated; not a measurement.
{"formula": "K2MoCl6", "space_group": "C2/m", "property": "Bader charges", "method": {"name": "r²SCAN+U+rVV10 (U = 2.7 eV on Mo), with Bader's analysis of the density", "program": "our DFT code", "known_error": "In our tests on over 100 crystals, our DFT code's and VASP's mean charges of an element differed by 0.01 e in the median, and by about 0.3 e at most, in perchlorates, where our DFT code's match a calculation with all the electrons."}, "notes": ["A Bader charge is not an oxidation state: in a salt it's usually smaller, and in an alloy it also counts how the atoms share the space.", "Our own script averages the atoms' charges, and gives any maximum of the density on a bond between two like atoms of a non-metal or metalloid to those atoms.", "The remaining notes are on the crystal's structure and ground state.", "A real form can lie above another if it is made at high pressure or temperature. DFT can also misrank two forms, as r²SCAN puts rutile above anatase, and hcp Co above bcc.", "r²SCAN+U+rVV10 can choose the wrong magnetic order, or give one to a crystal that really has none.", "With a U, an order of the d orbitals can distort a crystal far more than it really does."], "caution": "The crystal's structure or ground state is in some doubt; see the notes after the results.", "structure": {"cell": {"a": 11.759, "b": 6.939, "c": 7.168, "beta": 126.97}, "sites": [["K", "4i", 0.2475, 0, 0.7406], ["Mo", "2a", 0, 0, 0], ["Cl", "4i", 0.2496, 0, 0.2985], ["Cl", "8j", 0.0284, 0.2428, 0.7917]], "relaxed_in": "r²SCAN+U+rVV10 (U = 2.7 eV on Mo)", "starting_structure": "a measured one from the Crystallography Open Database"}, "values": {"mean_charges_e": {"K": 0.88, "Mo": 2.0, "Cl": -0.63}, "mean_basin_volumes_Å3": {"K": 21.3, "Mo": 12.2, "Cl": 29.8}}, "ground_state": {"method": "r²SCAN+U+rVV10", "program": "our DFT code", "energy_above_hull_meV_per_atom": 8, "magnetic_order": "antiferromagnetic"}, "notes_on_the_results": {"notes": ["The remaining notes are on the crystal's structure and ground state.", "The crystal's relaxation began in space group Fm-3m with 9 atoms in the primitive cell, and didn't keep that symmetry.", "The crystal lies 8 meV per atom above another structure of this formula, one from our own calculations in space group I4/m.", "The gap in r²SCAN+U+rVV10 may be too narrow, but a U on Mo or W can also open a gap in a crystal that is really a metal."]}, "run_times": {"this_property": ["Our DFT code, r²SCAN+U+rVV10 single point with Bader charges (18 atoms, 96 k-points, spin-polarised): 42 s on 16 vCPUs (AMD EPYC)."]}}